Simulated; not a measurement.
{"formula": "Zr6IrPd", "space_group": "I4/mmm", "property": "Bader charges", "method": {"name": "r²SCAN, with Bader's analysis of an all-electron density by linearised augmented plane waves (LAPW), on the structure that was relaxed by PAW", "program": "The DFT code, after a first analysis in the DFT code", "known_error": "LAPW is used since a first analysis by PAW showed a very flat density between the atoms. There a small change of the density can create, remove or multiply the electrons outside the atoms, and the DFT code warns that even a small error or strain can change an atom's charge by over 1 e. We give no figure for LAPW's own error, and these values are for one functional, one volume and one k-mesh, and for its default basis. A larger basis can still change or remove a faint maximum."}, "notes": ["Sites are numbered by element in the order of the structure's list, and are given only where an element's atoms differ by 0.05 e or more.", "A Bader charge is not an oxidation state: in a salt it's usually smaller, and in an alloy it also counts how the atoms share the space.", "Our own script averages the atoms' charges, and gives any maximum of the density on a bond between two like atoms of a non-metal or metalloid to those atoms.", "Electrons between the atoms, as in an electride, count as an atom's unless the density has a maximum there.", "The values leave out spin–orbit coupling."], "values": {"mean_charges_e": {"Zr": 0.63, "Ir": -2.14, "Pd": -1.41}, "charges_of_unlike_sites_e": {"Zr1": 0.19, "Zr2": 0.85}, "mean_basin_volumes_Å3": {"Zr": 19.1, "Ir": 26.4, "Pd": 21.9}, "electrons_outside_the_atoms_per_formula_unit": 0.24}, "structure": {"cell": {"a": 4.7, "c": 14.849}, "sites": [["Zr", "4e", 0, 0, 0.2495], ["Zr", "8g", 0, 0.5, 0.1102], ["Ir", "2a", 0, 0, 0], ["Pd", "2b", 0, 0, 0.5]], "relaxed_in": "r²SCAN", "starting_structure": "a calculated one from the Alexandria database"}, "ground_state": {"method": "r²SCAN", "program": "dft", "energy_above_hull_meV_per_atom": 43, "magnetic_order": "none"}, "notes_on_the_results": {"notes": ["The density has maxima away from the nuclei, whose 0.24 electrons per formula unit belong to no atom.", "Those maxima are faint: on the way to a nearby nucleus the density falls by at most 0.057%. The charges of a formula unit's atoms add up to the electrons outside the atoms, and so depend on them too.", "No other run in this record confirms LAPW's figures."]}, "run_times": {"this_property": ["r²SCAN single point with Bader charges (8 atoms, 576 k-points): 35 s on 4 vCPUs (AMD EPYC).", "r²SCAN all-electron LAPW single point with Bader charges (8 atoms, 576 k-points): 2.7 min on 4 vCPUs (Intel Xeon).", "Together these used 13 vCPU-minutes."]}}